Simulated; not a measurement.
{"formula": "La3O3(AsO4)", "space_group": "C2/m", "property": "electric field gradients and quadrupole couplings", "method": {"name": "r²SCAN", "program": "dft", "known_error": "In our tests on 74 crystals, 83 quadrupole couplings of various elements lay typically 10% from the measured ones, and within 25% four times in five, though small ones can be far off."}, "notes": ["The gradients are for atoms at rest. Vzz is the tensor's principal value of largest size. A coupling is the size of eQVzz/h, for the isotope's tabulated quadrupole moment Q (Stone, IAEA, INDC(NDS)-0833, 2021). A site's number counts its element's sites in the structure's order.", "The remaining notes are on the crystal's structure and ground state.", "The gap in r²SCAN is typically 20 to 30% too narrow, by our tests."], "caution": "Some of these results are doubtful; see the notes after them.", "values": {"sites": {"La1": {"Vzz_1e21_V_per_m2": -19.0, "asymmetry": 0.65, "isotope": "139La", "quadrupole_coupling_size_MHz": 94.8, "highest_NQR_line_MHz": 19.4}, "La2": {"Vzz_1e21_V_per_m2": 11.0, "asymmetry": 0.56, "isotope": "139La", "quadrupole_coupling_size_MHz": 54.8, "highest_NQR_line_MHz": 11.4}, "La3": {"Vzz_1e21_V_per_m2": 12.2, "asymmetry": 0.28, "isotope": "139La", "quadrupole_coupling_size_MHz": 61.0, "highest_NQR_line_MHz": 13.0}, "La4": {"Vzz_1e21_V_per_m2": -14.2, "asymmetry": 0.69, "isotope": "139La", "quadrupole_coupling_size_MHz": 70.6, "highest_NQR_line_MHz": 14.4}, "La5": {"Vzz_1e21_V_per_m2": 6.81, "asymmetry": 0.33, "isotope": "139La", "quadrupole_coupling_size_MHz": 33.9, "highest_NQR_line_MHz": 7.19}, "As1": {"Vzz_1e21_V_per_m2": -0.59, "asymmetry": 0.98, "isotope": "75As", "quadrupole_coupling_size_MHz": 4.41, "highest_NQR_line_MHz": 2.54}, "As2": {"Vzz_1e21_V_per_m2": 3.46, "asymmetry": 0.55, "Vzz_axis": "at 86° to its shortest bond (to O)", "isotope": "75As", "quadrupole_coupling_size_MHz": 26.0, "highest_NQR_line_MHz": 13.6}, "As3": {"Vzz_1e21_V_per_m2": 2.76, "asymmetry": 0.61, "Vzz_axis": "towards a neighbouring O", "isotope": "75As", "quadrupole_coupling_size_MHz": 20.8, "highest_NQR_line_MHz": 11.0}, "O1": {"Vzz_1e21_V_per_m2": -0.51, "asymmetry": 0.05, "isotope": "17O", "quadrupole_coupling_size_MHz": 0.313, "highest_NQR_line_MHz": 0.094}, "O2": {"Vzz_1e21_V_per_m2": 11.8, "asymmetry": 0.22, "isotope": "17O", "quadrupole_coupling_size_MHz": 7.31, "highest_NQR_line_MHz": 2.17}, "O3": {"Vzz_1e21_V_per_m2": 11.5, "asymmetry": 0.07, "isotope": "17O", "quadrupole_coupling_size_MHz": 7.09, "highest_NQR_line_MHz": 2.12}, "O4": {"Vzz_1e21_V_per_m2": 11.1, "asymmetry": 0.02, "isotope": "17O", "quadrupole_coupling_size_MHz": 6.89, "highest_NQR_line_MHz": 2.07}, "O5": {"Vzz_1e21_V_per_m2": 12.4, "asymmetry": 0.22, "isotope": "17O", "quadrupole_coupling_size_MHz": 7.65, "highest_NQR_line_MHz": 2.27}, "O6": {"Vzz_1e21_V_per_m2": 11.1, "asymmetry": 0.08, "isotope": "17O", "quadrupole_coupling_size_MHz": 6.9, "highest_NQR_line_MHz": 2.07}, "O7": {"Vzz_1e21_V_per_m2": 11.9, "asymmetry": 0.09, "isotope": "17O", "quadrupole_coupling_size_MHz": 7.39, "highest_NQR_line_MHz": 2.21}, "O8": {"Vzz_1e21_V_per_m2": 12.5, "asymmetry": 0.14, "isotope": "17O", "quadrupole_coupling_size_MHz": 7.73, "highest_NQR_line_MHz": 2.31}, "O9": {"Vzz_1e21_V_per_m2": -1.07, "asymmetry": 0.61, "isotope": "17O", "quadrupole_coupling_size_MHz": 0.664, "highest_NQR_line_MHz": 0.187}, "O10": {"Vzz_1e21_V_per_m2": 11.8, "asymmetry": 0.11, "isotope": "17O", "quadrupole_coupling_size_MHz": 7.31, "highest_NQR_line_MHz": 2.19}, "O11": {"Vzz_1e21_V_per_m2": 12.5, "asymmetry": 0.09, "isotope": "17O", "quadrupole_coupling_size_MHz": 7.71, "highest_NQR_line_MHz": 2.31}, "O12": {"Vzz_1e21_V_per_m2": 0.98, "asymmetry": 0.57, "isotope": "17O", "quadrupole_coupling_size_MHz": 0.608, "highest_NQR_line_MHz": 0.173}, "O13": {"Vzz_1e21_V_per_m2": -0.75, "asymmetry": 0.78, "isotope": "17O", "quadrupole_coupling_size_MHz": 0.462, "highest_NQR_line_MHz": 0.127}, "O14": {"Vzz_1e21_V_per_m2": 1.08, "asymmetry": 0.32, "isotope": "17O", "quadrupole_coupling_size_MHz": 0.667, "highest_NQR_line_MHz": 0.196}}}, "structure": {"cell": {"a": 13.391, "b": 13.754, "c": 12.674, "beta": 108.67}, "sites": [["La", "4g", 0, 0.1915, 0], ["La", "8j", 0.0039, 0.1747, 0.3132], ["La", "8j", 0.1525, 0.326, 0.5539], ["La", "8j", 0.1775, 0.3439, 0.2278], ["La", "8j", 0.1816, 0.3422, 0.8904], ["As", "4i", 0.1631, 0, 0.8823], ["As", "4i", 0.1671, 0, 0.2606], ["As", "4i", 0.4985, 0, 0.682], ["O", "4h", 0, 0.2163, 0.5], ["O", "4i", 0.0662, 0, 0.3161], ["O", "4i", 0.1928, 0, 0.7617], ["O", "4i", 0.2777, 0, 0.9893], ["O", "4i", 0.279, 0, 0.3737], ["O", "4i", 0.385, 0, 0.7149], ["O", "4i", 0.3968, 0, 0.201], ["O", "8j", 0.002, 0.3975, 0.3901], ["O", "8j", 0.0016, 0.2855, 0.1645], ["O", "8j", 0.0958, 0.1018, 0.8891], ["O", "8j", 0.1587, 0.1022, 0.1842], ["O", "8j", 0.1626, 0.2446, 0.7222], ["O", "8j", 0.1694, 0.274, 0.056], ["O", "8j", 0.173, 0.2514, 0.3877]], "relaxed_in": "r²SCAN", "starting_structure": "a guess, made by putting other elements into another crystal's structure, and relaxing or resizing it with learned potentials"}, "ground_state": {"method": "r²SCAN", "program": "dft", "energy_above_hull_meV_per_atom": 0, "magnetic_order": "none"}, "notes_on_the_results": {"notes": ["By Löwdin's projections, As1's p orbital along the axis of Vzz holds 0.68 electrons, and the two across it 0.68 each on average; As2's p orbital along the axis of Vzz holds 0.68 electrons, and the two across it 0.68 each on average; As3's p orbital along the axis of Vzz holds 0.67 electrons, and the two across it 0.68 each on average. These counts move charge from anions to cations, so they compare only between sites with like neighbours, and to about 0.03 electron. In our tests an imbalance of under 0.2 electron followed the gradient poorly.", "Where the asymmetry is near 1, Vzz's sign and axis say little."]}, "run_times": {"this_property": ["r²SCAN single point with electric field gradients (66 atoms, 45 k-points): 25 s on 16 vCPUs (AMD EPYC).", "r²SCAN single point (66 atoms, 45 k-points): 51 s on 16 vCPUs (AMD EPYC).", "Together these used 20 vCPU-minutes."]}}